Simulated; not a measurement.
{"reaction": "[IrCl₆]²⁻ + e⁻ ⇌ [IrCl₆]³⁻", "what": "Reduction of Ir(IV) with 6 × chloride, at a net charge of −2, to Ir(III), with no proton", "ligand": {"name": "chloride", "as_a_neutral_molecule": "HCl", "SMILES_without_its_movable_protons,_and_with_its_donors_numbered": "[Cl-:1]"}, "about": "An equilibrium in water at 25 °C and infinite dilution, of the sort that decides what wet etches, cleans and polishes dissolve and keep in solution. A complex here has one central atom, and is given in its lowest form found, with whatever number of bound waters that has. Ions and ligands are crossed to fill series, so many of these species would really precipitate, polymerise or react further, or form too slowly to be seen, and none of that is considered.", "series": ["Reduction of M(IV) with 6 × chloride, at a net charge of −2, to M(III), with no proton", "Reduction of Ir(IV) with 6 × L, at a net charge of −2, to Ir(III), with no proton", "Reduction of Ir(IV) with n × chloride, at a net charge of +4 − n, to Ir(III), with no proton", "Reduction of Ir(IV) with 6 × chloride, at a net charge of q, to Ir(III), with no proton"], "method": {"solvent": "There are two models of the water, both inside a continuum. The fuller one gives each solute 12 explicit outer waters, beyond any that are bound to its centre. The other has no outer waters. The continuum has no hydrogen bonds, and hydrates small or highly charged ions too weakly, so without outer waters a reaction that neutralises charge is often too favourable by many powers of ten.", "structures": "The learned potential OrbMol-v2, with a cheap continuum and corrections from DFT, searched the number of bound waters, the donors, the protons' places, the shape and the conformation. The lowest forms were then relaxed in B3LYP-D4 by PySCF, in C-PCM water with SMD's radii, with def2-SVP on H to F, def2-TZVP on heavier atoms (less the main groups' f functions), and diffuse functions on N, chalcogens and halogens. They were ranked by their free energy in ωB97M-V, the main method, less 8 kJ/mol for each bound water, which is our estimate of its gain from outer waters. The lowest was given outer waters, as were any close second and any likely form with one or two more bound waters, which may last only among outer ones. The lowest of those was then taken, by that method and the potential's vibrations, or by DFT's own where those were in doubt. It's used in every method. The model with no outer waters uses the form from which that cluster was begun, which needn't be its own lowest. Except under its clusters, a species is described below as it is with no outer waters.", "outer_waters": "The learned potential searched about 250 arrangements of the outer waters on that form, and B3LYP-D4 relaxed the whole of the likeliest cluster in which the solute keeps its protons and ligands. Its vibrations are from one-sided differences of DFT's forces, less the potential's estimate of their anharmonic error. A solute X has the chemical potential of X(H₂O)₁₂, less that of (H₂O)₁₂ at a twelfth of the liquid's concentration. One minimum so stands for the liquid's many arrangements. Bound waters may come off as it relaxes, which leaves more than 12 outer ones, and those further ones are subtracted at water's own chemical potential. The solute's conformation isn't searched again among the waters, so it may keep an inner hydrogen bond that they would really open. A free ligand, or an ion with only water's ligands, usually has the mean of two or three independent searches. Any CCSD(T) value with outer waters is ωB97M-V's, plus what CCSD(T) changes in the reaction without them, in which each proton is for this counted as H₃O⁺ less H₂O. There is none if a species has another form among the waters.", "free_energies": "All methods share the terms for nuclear motion: a rigid rotor with B3LYP-D4's unscaled harmonic vibrations, from differences of its forces, with Grimme's free-rotor entropy for modes under about 100 cm⁻¹. Small imaginary wavenumbers, which waters' nearly free turns often give, count as real. The terms include the spin's multiplicity and the symmetry number, which for a complex and its clusters is that of its donors on the nearest ideal polyhedron, halved if it's chiral and its ligand isn't. A linear complex has the whole molecule's, if that is larger. Other forms, conformers and orbital degeneracy aren't counted. Solutes are at 1 mol/L, and water is the pure liquid.", "stand_ins": "So it searched again, with a closed-shell element standing in for the centre, for the forms and outer waters of [IrCl₆]²⁻, and for the forms and outer waters of [IrCl₆]³⁻. DFT relaxed both results with the real element, and the second was taken if it was clearly lower or a new form.", "energies": "Final energies are single points by PySCF, in the def2-TZVPD basis with density fitting, in SMD's continuum of water at 25 °C, with SMD18's radii for Br and I and at least 2 Å for each metal. Elements past Kr have def2's scalar-relativistic core potentials, and there is no other relativity, no spin–orbit coupling and no counterpoise correction. The second continuum is C-PCM, with 1.2 times the van der Waals radii (1.32 Å for H, and at least 2.4 Å for metals) and no surface tensions. The values in a vacuum are on the same structures. There most ions with two or more negative charges don't bind their last electrons, which only the basis holds in. Open shells are unrestricted. Several fillings of the centre's open shell were tried where its levels lie close.", "water": "With outer waters, a water molecule's chemical potential is the step from (H₂O)₁₂ to (H₂O)₁₃, by the means of about 16 searches of each. Without them, it's that of one molecule in the continuum, at 55.34 mol/L.", "protons": "With outer waters, the proton's chemical potential is calculated, as the step from (H₂O)₁₂ to H⁺(H₂O)₁₂. Without them it isn't calculated: its hydration free energy is −1112.5 kJ/mol, which Tissandier and colleagues derived from measurements (as given by Kelly, Cramer and Truhlar, J. Phys. Chem. B 111, 408).", "electrons": "The electron is at the standard hydrogen electrode, with H₂ gas at 1 bar calculated in the same method.", "properties": "Charges, spins and Wiberg's bond orders are of ωB97M-V's orbitals in SMD, in intrinsic atomic orbitals that are built on the free atoms' Hartree–Fock orbitals. The frontier levels are that calculation's too, where the lowest empty one is often a diffuse state, and the dipole is about the centre of mass.", "tests": "Of 464 species that were searched again with twice the starts, 13 came out over 14 kJ/mol lower with outer waters, which is 2.5 powers of ten in a constant, and 13 as much higher. The largest fall was 25 kJ/mol. Of 925 searches of outer waters on ions that had several, 1 ended over 25 kJ/mol above their middle one, or the lower of two. Such a stray is left out, but wouldn't be noticed in a complex with a ligand, which nearly always has only one. In 189 reactions with no outer waters, ωB97M-V/def2-QZVPPD was 2.9 kJ/mol from the main method on average (4.2% of their free energies' mean size). In 189 reactions with no outer waters, ωB97M-V by Psi4 was 0.9 kJ/mol from the main method on average (1.3% of their free energies' mean size).", "runs": "The runs below include those on rival forms, whose warnings needn't apply to the forms that are used."}, "results": [{"model": "with 12 outer waters", "equation": "[IrCl₆]²⁻ + e⁻ ⇌ [IrCl₆]³⁻", "known_error": "Against 76 potentials that were measured, or follow from measured constants, ωB97M-V's values with 12 outer waters were 0.20 V off on average (34% of their mean size), with a mean error of +0.12. The other methods' average misses were: PBE0-D3(BJ) 0.19, r²SCAN-D4 0.31, CCSD(T) 0.08 (on 12). Between like-charged cases that differ only in the ion or the ligand, the 104 changes were off by 35% of their measured mean size, and 96% of the 83 of 0.2 V or more had the right sign. Within one oxidation state, the 46 changes were off by 14% of their measured mean size, and 100% of the 35 of 0.2 V or more had the right sign. The check of ωB97M-V, whose marks were 0.3 V, 50% and 85%, was passed. For the 6 with this ligand, the mean error was +0.02, with a standard deviation of 0.19. Too few have this case's charges or this ion to give an error for those.", "scatter": "Independent searches of one solute's outer waters scatter by about 6 kJ/mol, which here is a standard deviation of about 0.08 in the value.", "standard potential against the hydrogen electrode, in V": {"ωB97M-V": 1.22, "PBE0-D3(BJ)": 1.01, "r²SCAN-D4": 0.71}, "agreement": "The 3 methods agree in sign, and span 0.51, or 42% of ωB97M-V's value. They share the structures and the model of the water, whose errors aren't in that spread."}, {"model": "with no outer waters", "equation": "[IrCl₆]²⁻ + e⁻ ⇌ [IrCl₆]³⁻", "known_error": "Against 76 potentials that were measured, or follow from measured constants, ωB97M-V's values with no outer waters were 0.47 V off on average (83% of their mean size), with a mean error of +0.43. The other methods' average misses were: PBE0-D3(BJ) 0.36, r²SCAN-D4 0.27, LC-ωPBE-D3(BJ) 0.44, CCSD(T) 0.29 (on 12). Between like-charged cases that differ only in the ion or the ligand, the 104 changes were off by 29% of their measured mean size, and 99% of the 83 of 0.2 V or more had the right sign. Within one oxidation state, the 46 changes were off by 18% of their measured mean size, and 100% of the 35 of 0.2 V or more had the right sign. The check of ωB97M-V, whose marks were 0.3 V, 50% and 85%, was missed. For the 6 with this ligand, the mean error was +0.51, with a standard deviation of 0.38. Too few have this case's charges or this ion to give an error for those.", "standard potential against the hydrogen electrode, in V": {"ωB97M-V": 0.84, "PBE0-D3(BJ)": 0.32, "r²SCAN-D4": 0.08, "LC-ωPBE-D3(BJ)": 0.55}, "agreement": "The 4 methods agree in sign, and span 0.76, or 90% of ωB97M-V's value. They share the structures and the model of the water, whose errors aren't in that spread.", "in_another_continuum": {"ωB97M-V in C-PCM": 1.3}}], "free_energy's_parts_kJ_per_mol, with H₂ as the reductant": {"ωB97M-V energy in a vacuum": 1871.6, "ωB97M-V SMD solvation": -825.4, "the protons' cited hydration": -1112.5, "B3LYP-D4 nuclear motion, with spin and symmetry": -14.7, "total with no outer waters": -81.1, "ωB97M-V change to the model with outer waters": -36.9, "total with 12 outer waters": -118.0}, "species": [{"species": "[IrCl₆]²⁻", "spin": "doublet", "spins_tried": ["doublet"], "ωB97M-V_⟨S²⟩": 0.755, "coordination_number": 6, "shape": "octahedral", "bonds_to_the_centre": [{"donor": "Cl", "B3LYP-D4_lengths_Å": [2.368, 2.369, 2.37, 2.37, 2.371, 2.371], "ωB97M-V_bond_orders": [0.54, 0.54, 0.54, 0.54, 0.53, 0.53]}], "ωB97M-V_charges_e": {"Ir": 1.19, "Cl, on average": -0.53}, "ωB97M-V_spin_on_the_centre": 0.83, "ωB97M-V_levels_eV": {"highest filled": -9.061, "lowest empty": -2.275}, "ωB97M-V_dipole_D": 0.01, "ωB97M-V_SMD_solvation_energy_kJ_per_mol": -674.1, "B3LYP-D4_zero_point_energy_kJ_per_mol": 17.1, "B3LYP-D4_symmetric_stretch_of_the_bonds_to_the_centre_cm⁻¹": 323, "symmetry_number": 24, "searched": {"relaxations by the learned potential": 704, "constitutions ranked by DFT": 4, "forms that DFT began to relax": 4}, "B3LYP-D4_harmonic_wavenumbers_cm⁻¹": "113 113 136 138 139 150 157 169 172 188 191 283 289 289 323", "B3LYP-D4_atoms_Å": "Ir 0.000 0.000 0.000; Cl -2.272 -0.239 -0.630; Cl 0.685 -0.606 -2.185; Cl 0.049 -2.284 0.632; Cl 2.273 0.239 0.630; Cl -0.048 2.285 -0.631; Cl -0.684 0.606 2.185", "its_clusters_with_outer_waters": [{"hydrogen_bonds_given_to_the_outer_waters": 0, "hydrogen_bonds_taken_from_them": 8, "ωB97M-V_charge_on_them_e": -0.36, "B3LYP-D4_bonds_to_the_centre_Å": {"Cl": [2.323, 2.341, 2.358, 2.381, 2.388, 2.396]}, "ωB97M-V_chemical_potential_less_that_with_no_outer_waters_kJ_per_mol": 4.6}], "the_first_cluster's_B3LYP-D4_atoms_Å": "Ir 0.000 0.000 0.000; Cl -2.175 -0.434 0.867; Cl -0.943 0.818 -1.959; Cl 0.010 -2.207 -0.913; Cl 2.176 0.363 -0.781; Cl 0.016 2.241 0.848; Cl 0.853 -0.854 2.026; O -0.820 2.503 3.910; H -1.292 1.654 4.095; H -0.582 2.418 2.964; O -4.633 1.423 3.537; H -4.954 1.083 2.688; H -4.208 2.294 3.318; O -4.331 1.435 -0.542; H -5.156 1.368 -0.034; H -3.700 0.853 -0.068; O -2.844 3.675 0.286; H -1.965 3.250 0.312; H -3.435 2.966 -0.051; O -2.251 0.148 4.146; H -3.144 0.536 3.975; H -1.998 -0.225 3.282; O -2.711 -2.216 -2.794; H -2.010 -2.055 -2.135; H -3.310 -1.432 -2.753; O 1.861 1.487 4.080; H 1.015 1.968 4.202; H 1.589 0.708 3.559; O 1.219 -1.633 -3.939; H 0.360 -1.761 -4.403; H 0.984 -1.710 -2.996; O -3.272 3.743 3.043; H -2.413 3.433 3.402; H -3.138 3.760 2.065; O -4.461 -0.081 -2.881; H -5.371 -0.402 -2.971; H -4.469 0.478 -2.070; O -1.292 -1.971 -5.125; H -1.369 -2.809 -5.605; H -1.845 -2.090 -4.311; O 3.440 2.242 1.827; H 2.953 1.813 1.102; H 2.888 2.072 2.621"}, {"species": "[IrCl₆]³⁻", "spin": "singlet", "spins_tried": ["singlet"], "coordination_number": 6, "shape": "octahedral", "bonds_to_the_centre": [{"donor": "Cl", "B3LYP-D4_lengths_Å": [2.419, 2.419, 2.42, 2.42, 2.42, 2.42], "ωB97M-V_bond_orders": [0.45, 0.45, 0.45, 0.45, 0.45, 0.45]}], "ωB97M-V_charges_e": {"Ir": 0.89, "Cl, on average": -0.65}, "ωB97M-V_levels_eV": {"highest filled": -7.775, "lowest empty": 0.882}, "ωB97M-V_dipole_D": 0.0, "ωB97M-V_SMD_solvation_energy_kJ_per_mol": -1499.6, "B3LYP-D4_zero_point_energy_kJ_per_mol": 16.9, "B3LYP-D4_symmetric_stretch_of_the_bonds_to_the_centre_cm⁻¹": 285, "symmetry_number": 24, "searched": {"relaxations by the learned potential": 528, "constitutions ranked by DFT": 3, "forms that DFT began to relax": 4}, "B3LYP-D4_harmonic_wavenumbers_cm⁻¹": "122 123 126 132 135 138 156 158 158 254 255 256 266 266 285", "B3LYP-D4_atoms_Å": "Ir 0.000 0.000 0.000; Cl -1.648 -1.761 -0.199; Cl 0.503 -0.723 2.253; Cl -0.503 0.723 -2.253; Cl -1.698 1.495 0.859; Cl 1.647 1.762 0.199; Cl 1.698 -1.495 -0.859", "its_clusters_with_outer_waters": [{"hydrogen_bonds_given_to_the_outer_waters": 0, "hydrogen_bonds_taken_from_them": 10, "ωB97M-V_charge_on_them_e": -0.62, "B3LYP-D4_bonds_to_the_centre_Å": {"Cl": [2.397, 2.404, 2.406, 2.413, 2.413, 2.426]}, "ωB97M-V_chemical_potential_less_that_with_no_outer_waters_kJ_per_mol": -39.4}], "the_first_cluster's_B3LYP-D4_atoms_Å": "Ir 0.000 0.000 0.000; Cl -1.337 -1.846 0.791; Cl 1.665 -0.377 1.724; Cl -1.597 0.328 -1.756; Cl -1.273 1.469 1.415; Cl 1.282 1.872 -0.801; Cl 1.268 -1.441 -1.463; O 0.908 2.048 3.608; H 1.309 1.199 3.332; H 0.107 2.061 3.040; O 1.853 -4.157 0.097; H 1.543 -3.959 1.012; H 1.700 -3.313 -0.382; O 1.899 6.086 1.619; H 2.136 5.130 1.656; H 0.929 6.083 1.462; O 0.832 -3.312 2.552; H -0.018 -3.076 2.126; H 1.295 -2.449 2.518; O -0.849 4.272 -1.010; H -1.737 3.851 -1.079; H -0.232 3.520 -0.887; O -0.734 -2.779 -3.601; H -1.310 -3.198 -2.917; H -0.151 -2.207 -3.060; O -0.862 5.928 1.144; H -1.236 6.764 0.827; H -0.878 5.326 0.354; O 0.090 -5.764 -1.167; H 0.035 -6.626 -0.729; H 0.751 -5.231 -0.644; O -2.033 -3.989 -1.469; H -1.833 -3.304 -0.796; H -1.347 -4.680 -1.319; O 2.527 3.379 1.747; H 1.996 2.997 2.483; H 2.184 2.909 0.958; O -3.276 2.928 -1.169; H -3.716 3.072 -2.021; H -2.816 2.062 -1.270; O 0.767 -5.154 -3.840; H 0.286 -4.296 -3.856; H 0.583 -5.492 -2.938"}], "run_times": ["a search by a learned potential (OrbMol-v2, with a cheap continuum), with single points by B3LYP-D4 in C-PCM water in PySCF, 3 runs (3 to 7 atoms): 18 to 58 s each on 8 vCPUs (AMD EPYC, Intel Xeon).", "relaxation of the likeliest forms by B3LYP-D4 in C-PCM water, in PySCF, 5 runs (7 atoms): 59 to 176 s each on 8 vCPUs (AMD EPYC, Intel Xeon).", "a search by a learned potential (OrbMol-v2, with a cheap continuum), with single points and forces by B3LYP-D4 in C-PCM water in PySCF, 3 runs (7 atoms): 71 to 84 s each on 8 vCPUs (AMD EPYC).", "a search by a learned potential (OrbMol-v2, with a cheap continuum and a closed-shell stand-in for the centre), with single points and forces by B3LYP-D4 in C-PCM water in PySCF, 2 runs (7 atoms): 69 to 87 s each on 8 vCPUs (AMD EPYC, Intel Xeon).", "relaxation of the likeliest forms by B3LYP-D4 in C-PCM water, in PySCF (3 atoms): 17 s on 4 vCPUs (AMD EPYC).", "vibrations by B3LYP-D4 in C-PCM water, in PySCF, 2 runs (2 to 3 atoms): 5 to 7 s each on 4 vCPUs (AMD EPYC).", "def2-TZVPD single points in PySCF, in four functionals in SMD water, and in ωB97M-V also in C-PCM and a vacuum, 5 runs (2 to 7 atoms): 5 to 370 s each on 4 vCPUs (AMD EPYC, Intel Xeon).", "vibrations by B3LYP-D4 in C-PCM water, in PySCF, 2 runs (7 atoms): 76 to 183 s each on 16 vCPUs (AMD EPYC).", "a search of outer waters by a learned potential (OrbMol-v2, with a cheap continuum), 2 runs (43 atoms): 567 to 729 s each on 32 vCPUs (AMD EPYC).", "relaxation with outer waters by B3LYP-D4 in C-PCM water, in PySCF, 4 runs (43 atoms): 660 to 7,866 s each on 16 vCPUs (AMD EPYC, Intel Xeon).", "a search of outer waters by a learned potential (OrbMol-v2, with a cheap continuum), with a closed-shell stand-in for the centre, 2 runs (43 atoms): 466 to 858 s each on 32 vCPUs (AMD EPYC, Intel Xeon).", "vibrations with outer waters by B3LYP-D4 in C-PCM water, in PySCF, 5 runs (43 atoms): 1,520 to 2,361 s each on 32 vCPUs (AMD EPYC, Intel Xeon).", "def2-TZVPD single points in PySCF, in three functionals in SMD water, 2 runs (43 atoms): 1,029 to 1,578 s each on 16 vCPUs (AMD EPYC, Intel Xeon).", "relaxation by B3LYP-D4 in C-PCM water, in PySCF (2 atoms): 17 s on 4 vCPUs (AMD EPYC)."]}